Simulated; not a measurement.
{"formula": "Pb0.5Y0.5Te", "space_group": "Fm-3m", "property": "random alloy", "of": {"alloy": "Pb1-xYxTe", "x": 0.5}, "method": {"name": "r²SCAN+rVV10 on a special quasirandom cell of 60 atoms, at 0 K and without the entropy of mixing", "program": "The DFT code, and icet 4.0 for the arrangement", "known_error": "We have no test on such alloys, and in our tests on eight alloys of two metals, the mixing energy missed the measured or fitted one by 17 meV per atom on average, and by 48 in Cu–Au."}, "notes": ["Pb and Y differ by an odd number of valence electrons. The cell has no spin and no defect to compensate that, where a real alloy may trap or compensate its carriers.", "Neither end member was found to have moments, and the cell was calculated without spin.", "The distances are means over each shared site's 6 nearest atoms in the structure that is given, and leave out any bond that the cell has formed since.", "Our list of phases has no other structure of this formula, so none was compared."], "caution": "Some of these results are doubtful; see the notes after them.", "structure": {"cell": {"a": 6.477}, "sites": [[{"Pb": 0.5, "Y": 0.5}, "4a", 0, 0, 0], ["Te", "4b", 0.5, 0.5, 0.5]], "relaxed_in": "r²SCAN+rVV10", "starting_structure": "one between the relaxed PbTe and YTe, both begun in the structure of PbTe, which is a measured one from the Crystallography Open Database"}, "values": {"mixing_energy_meV_per_atom": -2.5, "interaction_parameter_eV_per_shared_site": -0.02, "formation_energy_eV_per_atom": -1.019, "density_g_per_cm3": 6.76, "volume_Å3_per_atom": 33.88, "volume_above_vegards_law_percent": 7.9, "mean_lengths_of_the_given_structures_bonds_Å": {"Pb–Te": 3.59, "Y–Te": 3.16}}, "ground_state": {"method": "r²SCAN+rVV10", "program": "dft", "energy_above_hull_meV_per_atom": 157}, "notes_on_the_results": {"notes": ["The cell didn't keep the structure that is given, since its atoms moved up to 2.0 Å from their sites, so its values are those of a distorted form.", "The cell has no gap in r²SCAN+rVV10, so HSE06 wasn't run.", "By a learned potential, YTe would distort in this structure and gain 7 meV per atom. Its energy and volume leave that out, while the alloy's cell was free to distort, so the mixing energy may be too low, and the departure from Vegard's law may be the distortion's.", "Among measured and predicted phases the hull is of Y2Te3 (Fddd), PbTe (Fm-3m) and Pb, and lies 159 meV per atom below the end members in this structure, from which the mixing energy is taken.", "The mixing energy takes the end members on the cell's own k-points, and would be −2.4 meV per atom with them on their usual meshes. In our tests on small cells of metals, the k-points left errors of up to 4 meV per atom in the mixing energy.", "The structure is the supercell's average, in PbTe's symmetry, and the atoms lie up to 2.05 Å from its sites. A learned potential took the relaxation's first steps, and DFT finished it.", "The formation energy is relative to fcc Pb, hcp Y (ferromagnetic in r²SCAN+rVV10, unlike the real metal; the moments lower it by about 40 meV per atom) and trigonal Te."]}, "run_times": {"this_property": ["r²SCAN+rVV10 single point, 9 runs (2 atoms): from 5 s (5×5×5 k-mesh, spin-polarised) to 31 s (1,800 k-points) on 4 vCPUs, summing to 82 s.", "r²SCAN+rVV10 single point, 2 runs: 16 s (2 atoms, 1,800 k-points) and 5.2 min (60 atoms, 60 k-points) on 16 vCPUs (AMD EPYC).", "r²SCAN+rVV10 relaxation, 5 runs (2 atoms): from 6 s (9×9×9 k-mesh, 2 steps) to 11 s (5×5×5 k-mesh, 5 steps) on 4 vCPUs, summing to 41 s.", "r²SCAN+rVV10 relaxation (60 atoms, 3×3×3 k-mesh, 8 steps): 11 min on 16 vCPUs (AMD EPYC).", "r²SCAN+rVV10 single point with band energies, 3 runs (2 atoms): from 6 s (5×5×5 k-mesh, bands at 13 k-points) to 7 s (5×5×5 k-mesh, bands at 47 k-points) on 4 vCPUs, summing to 19 s.", "r²SCAN+rVV10+SOC single point with band energies, 2 runs (2 atoms, 5×5×5 k-mesh): 5 s (with a search for the band edges over many further k-points) and 10 s (bands at 9 k-points) on 4 vCPUs (Intel Xeon).", "The learned potential PET-MAD, first guess at the structure, which DFT may not use (2 atoms): 14 s on 4 vCPUs (AMD EPYC).", "The learned potential PET-MAD, relaxations of the shaken end members, with the choice of their supercell (60 atoms): 93 s on 4 vCPUs (Intel Xeon).", "icet and the learned potential PET-MAD, search for a special quasirandom structure, and its relaxation to start DFT from (60 atoms): 2.4 min on 4 vCPUs (AMD EPYC).", "r²SCAN+rVV10 relaxation, unconverged (60 atoms, 3×3×3 k-mesh, 6 steps): 7.5 min on 16 vCPUs (AMD EPYC).", "Together these used 6.9 vCPU-hours.", "Of these, the runs added for a random alloy's supercell (methods run: r²SCAN+rVV10, a learned potential) used 6.9 vCPU-hours.", "A calculation may also rest on runs that weren't added for it.", "Its runs, timed or not, include those on its pure end members."]}}